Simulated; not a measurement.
{"formula": "CeIr2", "space_group": "Fd-3m", "property": "relaxed structure and ground state", "method": {"name": "vdW-DF-cx", "program": "VASP 6.6.1", "in_general": "The crystal is relaxed with density functional theory in VASP, a plane-wave PAW code, using vdW-DF-cx, a nonlocal van der Waals functional, with spin. DFT starts from a learned potential's guess (PET-MAD or PET-OMat) where that lies near the starting structure, and from the starting structure too where the guess goes far. A few collinear magnetic orders are tried wherever a moment survives, and the relaxation keeps the starting symmetry unless such an order lowers it. All this is at 0 K, for perfectly ordered crystals, without zero-point energy, spin–orbit coupling or a Hubbard U. VASP gives the energies, forces and stresses, and our own optimiser moves the atoms and the cell, with the stress corrected for the finite cutoff."}, "notes": ["Ce's 4f electrons are in the valence. Functionals often place such levels poorly, and we haven't tested vdW-DF-cx on them."], "structure": {"origin_choice": 2, "cell": {"a": 7.544}, "sites": [["Ce", "8a", 0.125, 0.125, 0.125], ["Ir", "16d", 0.5, 0.5, 0.5]], "relaxed_in": "vdW-DF-cx", "starting_structure": "a calculated one from the Materials Project", "before_relaxation": {"space_group": "Fd-3m", "origin_choice": 2, "cell": {"a": 7.595}, "sites": [["Ce", "8a", 0.125, 0.125, 0.125], ["Ir", "16d", 0.5, 0.5, 0.5]]}}, "values": {"volume_Å3_per_atom": 17.89, "density_g_per_cm3": 16.23, "formation_energy_eV_per_atom": -0.742, "band_gap_eV": 0.0, "magnetic_order": "none"}, "notes_on_the_results": {"notes": ["Relaxed CeIr₂: space group Fd-3m, 6 atoms in the primitive cell, 17.89 Å³ per atom, 16.23 g/cm³", "Neighbours: Ce has 12 Ir at 3.13 Å and 4 Ce at 3.27 Å. Ir has 6 Ir at 2.67 Å and 6 Ce at 3.13 Å [icosahedron].", "Formation energy: −0.742 eV per atom, from fcc Ce (space group Fm-3m) and fcc Ir (space group Fm-3m).", "Magnetism: no moments. No lower state came from starting with parallel or opposed spins.", "Band gap (vdW-DF-cx): none, so it is a metal. The density of states at the Fermi level, averaged over about 0.1 eV, is 1.74 per eV per atom."]}, "run_times": {"this_calculation": ["VASP, vdW-DF-cx single point, 8 runs: from 47 s (6 atoms, 6×6×6 k-mesh, light settings) to 7.2 min (12 atoms, 108 k-points, spin-polarised, light settings) on 16 vCPUs, summing to 24 min.", "The learned potential PET-OMat, finite-difference Hessian to precondition DFT's relaxation (6 atoms): 13 s on 4 vCPUs (AMD EPYC).", "VASP, vdW-DF-cx relaxation (6 atoms, 6×6×6 k-mesh, 3 steps): 2.1 min on 16 vCPUs (AMD EPYC).", "VASP, vdW-DF-cx single point with band energies (6 atoms, 432 k-points, bands at 45 k-points): 84 s on 16 vCPUs (Intel Xeon).", "Together these used 7.4 vCPU-hours."]}}